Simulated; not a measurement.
{"formula": "NbB2", "space_group": "P6/mmm", "property": "a calculation that gave no result", "of": {"calculation": "a search for hops corrected by DFT", "settings": {"ion": "B", "by": "interstitial", "directions": 1}}, "method": {"name": "a search for hops corrected by DFT, for the crystal as relaxed in r²SCAN", "program": "UPET 0.3.1, and the DFT code"}, "structure": {"cell": {"a": 3.103, "c": 3.322}, "sites": [["Nb", "1a", 0, 0, 0], ["B", "2d", "1/3", "2/3", 0.5]], "relaxed_in": "r²SCAN", "starting_structure": "a calculated one from the Materials Project"}, "ground_state": {"method": "r²SCAN", "program": "dft", "energy_above_hull_meV_per_atom": 2, "magnetic_order": "none"}, "notes_on_the_results": {"notes": ["No barrier is given for interstitial B, since DFT didn't settle the saddle in 10 steps from the learned potential's structure. The search ran in the learned potential PET-MAD, in a supercell of 54 atoms that repeats every 8.5 Å, with the crystal's lattice held. The interstitial is neutral, since the crystal is a metal. As the potential relaxes it in this supercell, without DFT, the interstitial can rest in several forms. Form A is at (0.07, 0.53, 0.00), with 4 B at 1.78 to 1.90 Å and 2 Nb at 1.96 Å. Form B, which is 0.07 eV higher, is at (0.00, 0.00, 0.50), with 6 B at 1.79 Å and 2 Nb at 2.01 Å. Form C, which is 0.67 eV higher, is at (0.23, 0.47, 0.32), with 2 B at 1.47 to 1.67 Å, 1 more B at 1.75 Å and 2 Nb at 1.98 to 2.27 Å. In r²SCAN, form B is the lowest, and form A is 0.23 eV higher. Energies are counted from the interstitial's lowest form, and the potential's values, in the same supercell, are in brackets. Those, and the lengths of the hops, come from structures that the potential relaxed and DFT didn't. The interstitial's hop calculated in r²SCAN is one from form A to form A, of 1.25 Å along a, with its saddle at 0.59 eV (0.30). DFT's steps broke off before they had settled the saddle at 0.59 eV, so that energy is only the last step's, and is no result. The potential's own energies, on structures that it relaxed and DFT didn't, give 0.30 eV in this supercell. Taken as they stand, DFT's give a path in the ab plane at 0.59 eV. That figure comes from a run that broke down, so it is no result. In the supercell the potential has 0.30 eV for the saddle that limits its own easiest path, and on the same structures, with no atom moved, a second potential, PET-OMat, has 0.01 eV."]}, "run_times": {"this_calculation": ["The learned potential PET-MAD, relaxations and nudged elastic bands for an interstitial's hops (55 atoms, at least 4 paths, minima and saddles relaxed again with 325 atoms): 9.9 min on 16 vCPUs (Intel Xeon).", "The learned potential PET-MAD, finite-difference Hessian to precondition DFT's steps, 3 runs (55 atoms): 39 to 44 s each on 4 vCPUs (Intel Xeon), summing to 2.1 min.", "r²SCAN single point, 15 runs (55 atoms, 5×5×5 k-mesh): 34 to 89 s each on 16 vCPUs (AMD EPYC), summing to 15 min.", "Together these used 6.7 vCPU-hours."]}}